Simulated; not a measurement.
{"subject": "Ge with As on 0.781% of the Ge sites (3.4×10²⁰ cm⁻³)", "series": ["Dopants on 0.781% of the Ge sites of Ge (3.4×10²⁰ cm⁻³)", "As in Ge"], "host": {"name": "Ge", "space_group": "Fd-3m", "conventional_vectors_ang": {"a": [5.676, 0.0, 0.0], "b": [0.0, 5.676, 0.0], "c": [0.0, 0.0, 5.676]}, "about": "Its lattice was relaxed beforehand in our DFT code, with r²SCAN. Its conduction edge is taken at L, whose valleys hold nearly all of its electrons, though at this lattice most of these methods put the valley at Γ a little lower.", "conduction_edge_at": "L", "valence_edge_at": "Γ"}, "cell": {"about": "One neutral dopant in a periodic cell with the undoped lattice, so the dopants form an ordered array, all of them substitutional, with no pairs, clusters or compensating defects. It doesn't show whether so much can be dissolved, or how much of it would be active in a real sample. In particular, one neutral dopant can't form a negative DX centre by taking another's electron.", "formula": "Ge127As", "nearest_dopants_apart_ang": 16.1, "vectors_ang": [[0.0, 11.353, 11.353], [11.353, 0.0, 11.353], [11.353, 11.353, 0.0]]}, "structure": {"method": "r²SCAN in VASP 6.6.1 (our patched build), on a k-mesh of 3×3×3, through Γ, with our own optimiser. PBEsol first relaxed 6 starts with no symmetry in a cell of 64 atoms: the dopant on its site, with its neighbours moved out or in, with a bond broken in either of two ways, and shaken. r²SCAN then relaxed the lowest few there, each with the symmetry that it nearly had, and the best once more with no symmetry and a bond stretched. The lowest, and up to three others that might be lower at this concentration, were then relaxed in this cell. A form with less symmetry is taken only if it's lower by about 0.03 eV. In r²SCAN, a dopant whose valence differs from the replaced atom's began with a moment, and unless one is given lost it, or was lower without it. A hybrid's own relaxation, which wasn't run, might trap a carrier that this leaves free.", "site": "Ge site, beside 4 Ge", "point_group": "-43m", "keeps_the_site's_symmetry": true, "dopant's_move_ang": 0.0, "bonds_ang": ["Ge 2.503", "Ge 2.503", "Ge 2.503", "Ge 2.503"], "the_replaced_atom's_bonds_ang": ["Ge 2.458", "Ge 2.458", "Ge 2.458", "Ge 2.458"], "atoms_near_the_dopant_ang": ["As 0.000 0.000 0.000", "Ge -1.445 1.445 1.445", "Ge 1.445 -1.445 1.445", "Ge -1.445 -1.445 -1.445", "Ge 1.445 1.445 -1.445", "Ge 2.845 2.844 0.018", "Ge -2.845 -2.845 0.018", "Ge 2.845 0.018 2.845", "Ge -0.018 -2.845 2.845", "Ge -2.845 0.018 -2.845", "Ge -0.018 2.844 -2.845", "Ge 0.018 2.844 2.845", "Ge -2.845 -0.018 2.845", "Ge -2.845 2.844 -0.018", "Ge 0.018 -2.845 -2.845", "Ge 2.845 -0.018 -2.845", "Ge 2.845 -2.845 -0.018"]}, "lattice_strain": {"method": "r²SCAN in VASP 6.6.1 (our patched build): the doped cell's stress, less the undoped cell's and corrected for the plane waves' cutoff and the forces left on its atoms, over the host's stiffness. This is the strain that would free the cell, to first order, averaged over the dopant's orientations. It includes the free carriers' own effect. The bands below are at the undoped lattice, and the gap's further change is the undoped host's under this strain, in r²SCAN.", "known_error": "Against measured lattices, for 17 dopants in Si, Ge, diamond, GaAs, GaSb and two oxides, the median error in the strain over the dopants' density was 0.25 Å³, or 9%, with every sign right, which passed our check. In those oxides, Nb's in SrTiO₃ was 1% too large, and Sn's in In₂O₃ 37% too small. It has no layered host. ", "mean_linear_strain_percent": 0.099, "linear_strain_over_the_dopants'_density_ang3": 2.89, "gap's_further_change_eV": -0.01}, "bands": {"method": "Each method is a self-consistent run in VASP 6.6.1 (our patched build) on the structure above, with a Gaussian smearing of 0.08 eV and no spin–orbit coupling. Our own script unfolds its orbitals by projecting them on the host's Bloch states. A doped cell's band edge is where most of the weight of the host's edge state has gone, so the dopant's own states may lie in the gap beyond it. Where the dopant splits degenerate states, an edge or valley is the mean of those that fold onto one k-point of the cell. Changes are from the same cell with no dopant, and an edge's own shift is against the mean potential at the cores of the host's atoms beyond the dopant's neighbours. A share on an atom is that of the weight within all the atoms' spheres. Carriers count as free where over half of their orbital (or 35%, if that gives a whole number of them) lies on the host's few states nearest the edge, or nearly all on its nearest dozen, and the edge itself holds some. Two filled orbitals that share one such state evenly count as one. The plane waves reach 330 eV, with the PAW files As_GW and Ge_GW. The undoped host's Fermi surface for that many carriers comes from fine k-meshes of its primitive cell, in the same method, at 0 K, and gives the rigid bands' values. The unfolded band's shift and slope at 2 pairs of k-points then give the values with the dopant, and those with the same carriers in a uniform background in its place. Those points lie away from the array's Bragg planes, on HSE06's surface for the nearest of 0.5, 1, 2 or 3 carriers in the cell. An ordered array also slows an orbital just by mixing in the host's states that it folds nearby, as a random alloy wouldn't. So the slope is divided by that which the same mixture of up to 14 of the nearest would have in the rigid bands. The Fermi level and the edges keep the array's repulsion between those states, except among nearly level ones, whose mean is taken. The optical mass is ne²/ε₀ωp², with ωp unscreened, so a measured plasma edge lies lower by about √ε∞. It has no enhancement by phonons. None of these functionals has the carriers' dynamical screening, which narrows a real doped crystal's gap, and only the hybrid has part of their exchange. The absorption edge is the lowest vertical transition that the carriers don't block, whether or not it's allowed, with no excitons or band tails. The band that holds no carriers is taken to shift as its edge does. The array folds host states near the conduction edge onto each other, and the dopant's self-consistent potential mixes them. The scattering potential is the root-mean-square matrix element between those that first become nearly level, about 0.02 eV from the edge and 0.96 Å⁻¹ apart, times the cell's volume. Where a second band is nearly level at the same wavevector, the mean includes the element with it too, which may be zero by symmetry. In the Born approximation the rate of scattering between them goes as its square. It isn't a mobility, and says nothing of scattering between other states. It's left out where the dopant mixes them strongly with further levels.", "known_error": "The masses missed our check against measured plasma energies: for 10 pairs of host and dopant, HSE06's median error was 32%, and the meta-GGAs' 19 to 34%. In HSE06, Mo in In₂O₃ got no mass, and counts as a miss. P in Ge was within 1%, Sn in In₂O₃ about 10% too light, C in GaAs 45% too heavy, and Nb in SrTiO₃ 65% too light. Two labs' masses for Al in ZnO themselves differ by a factor of 1.8. The rise of the absorption edge, or of the Fermi level over the valence edge, missed our check: for 10 donors in oxides and GaN, HSE06's was always above the measured one, by a median of 0.24 eV, or 82%, and the meta-GGAs' by 0.23 to 0.29 eV. It had the right order in 39 of the 41 pairs of one lab's samples that differ by over 0.05 eV. The gap's narrowing by carriers missed our check: for Si in β-Ga₂O₃ and Zn in GaAs, HSE06 gave only about 12% of that inferred from measurements, and the meta-GGAs about 5%. In our tests on F in ZnO and Al in Si, a cutoff of 620 eV with finer grids moved the meta-GGAs' change of gap, Fermi level and mass by at most 1%. For Al in 54 atoms of Si, a finer k-mesh moved HSE06's by 3%, 1% and under 1%. The array's shape matters. For 147 dopants in two shapes of cell, scaled to one concentration, r²SCAN's change of gap differed by a median of 0.012 eV (28% of it), and for one in ten by over 0.04 eV, or more than its own size. Between two shapes of cell, for 120 donors and acceptors in r²SCAN, the dopant's effect on the Fermi level differed by a median of 0.006 eV (2% of its depth), and for one in ten by over 0.04 eV (9%). Its effect on the mass differed by under 4% of the mass for nine in ten. ", "HSE06, a screened hybrid": {"k_mesh": "2×2×2, through Γ", "spin": "It was run without spin.", "outcome": "Each dopant gives 1 free electron to the host's conduction band, or 3.4×10²⁰ cm⁻³.", "undoped_gap_eV": 0.736, "gap_change_eV": -0.035, "conduction_edge": {"shift_eV": -0.068, "weight_kept_percent": 96, "on_the_dopant_percent": 1.3, "split_between": [{"shift_eV": -0.281, "weight_percent": 12}, {"shift_eV": -0.037, "weight_percent": 84}]}, "valence_edge": {"shift_eV": -0.033, "weight_kept_percent": 99, "on_the_dopant_percent": 0.6}, "next_valleys": [{"band": "conduction", "at": "Γ", "from_the_edge_when_undoped_eV": -0.041, "change_eV": -0.021}, {"band": "conduction", "at": "0.81 of the way from Γ to X", "from_the_edge_when_undoped_eV": 0.322, "change_eV": 0.014}], "free_electrons": {"with_the_dopant": {"fermi_level_above_the_conduction_edge_eV": 0.298, "fermi_level_above_the_valence_edge_eV": 0.999, "absorption_edge's_rise_eV": 0.308, "optical_mass_in_electron_masses": 0.142, "unscreened_plasma_energy_eV": 1.82}, "undoped_in_a_uniform_background": {"gap_change_eV": -0.015, "fermi_level_above_the_conduction_edge_eV": 0.295, "absorption_edge's_rise_eV": 0.324, "optical_mass_in_electron_masses": 0.144, "unscreened_plasma_energy_eV": 1.81}, "undoped_with_rigid_bands": {"fermi_level_above_the_conduction_edge_eV": 0.293, "absorption_edge's_rise_eV": 0.337, "optical_mass_in_electron_masses": 0.145, "unscreened_plasma_energy_eV": 1.81, "states_at_the_fermi_level_per_eV_cm3": 2e+21}}, "band_at_the_fermi_surface": {"slope_over_the_undoped_band's": 1.02, "at_each_pair_of_k_points": [1.02, 1.02], "with_only_the_seven_nearest_put_down_to_the_array": 1.02, "with_the_array's_own_slowing": 1.02, "weight_kept_percent": 96, "on_the_dopant_percent": 5.2, "mostly_in_its_shell": "s", "on_the_replaced_atom_when_undoped_percent": 0.8}, "scattering_potential_for_electrons_eV_ang3": 160.0, "notes": ["The dopant's effect on the Fermi level's depth is uncertain, as another method's note shows.", "In this method the undoped conduction band has another state 0.03 eV further into the gap than the edge that is followed, and so a narrower gap than is given."]}, "r²SCAN, a meta-GGA": {"k_mesh": "5×5×5, through Γ", "spin": "It was run without spin.", "outcome": "Each dopant gives 1 free electron to the host's conduction band, or 3.4×10²⁰ cm⁻³.", "undoped_gap_eV": 0.448, "gap_change_eV": -0.023, "conduction_edge": {"shift_eV": -0.053, "weight_kept_percent": 96, "on_the_dopant_percent": 1.2, "split_between": [{"shift_eV": -0.255, "weight_percent": 11}, {"shift_eV": -0.026, "weight_percent": 85}]}, "valence_edge": {"shift_eV": -0.03, "weight_kept_percent": 99, "on_the_dopant_percent": 0.6}, "next_valleys": [{"band": "conduction", "at": "Γ", "from_the_edge_when_undoped_eV": -0.062, "change_eV": -0.017}, {"band": "conduction", "at": "0.81 of the way from Γ to X", "from_the_edge_when_undoped_eV": 0.346, "change_eV": 0.006}], "free_electrons": {"with_the_dopant": {"fermi_level_above_the_conduction_edge_eV": 0.294, "fermi_level_above_the_valence_edge_eV": 0.719, "absorption_edge's_rise_eV": 0.341, "optical_mass_in_electron_masses": 0.141, "unscreened_plasma_energy_eV": 1.83}, "undoped_in_a_uniform_background": {"gap_change_eV": -0.003, "fermi_level_above_the_conduction_edge_eV": 0.291, "absorption_edge's_rise_eV": 0.358, "optical_mass_in_electron_masses": 0.144, "unscreened_plasma_energy_eV": 1.81}, "undoped_with_rigid_bands": {"fermi_level_above_the_conduction_edge_eV": 0.291, "absorption_edge's_rise_eV": 0.361, "optical_mass_in_electron_masses": 0.144, "unscreened_plasma_energy_eV": 1.81, "states_at_the_fermi_level_per_eV_cm3": 1.9e+21}, "rigid_bands'_change_with_spin_orbit_coupling": {"fermi_level's_depth_eV": 0.0, "optical_mass_percent": 0}}, "band_at_the_fermi_surface": {"slope_over_the_undoped_band's": 1.03, "at_each_pair_of_k_points": [1.03, 1.03], "with_only_the_seven_nearest_put_down_to_the_array": 1.03, "with_the_array's_own_slowing": 1.03, "weight_kept_percent": 96, "on_the_dopant_percent": 5.0, "mostly_in_its_shell": "s", "on_the_replaced_atom_when_undoped_percent": 0.8}, "scattering_potential_for_electrons_eV_ang3": 140.0, "notes": ["The dopant's effect on the Fermi level's depth is uncertain. Against the uniform background it's +0.00 eV by the sampled k-points, but -0.03 eV by the two cells' own k-meshes, of a depth of 0.29 eV.", "In this method the undoped conduction band has another state 0.06 eV further into the gap than the edge that is followed, and so a narrower gap than is given."]}, "TASK, a meta-GGA made for band gaps": {"k_mesh": "5×5×5, through Γ", "spin": "It was run without spin.", "outcome": "Each dopant gives 1 free electron to the host's conduction band, or 3.4×10²⁰ cm⁻³.", "undoped_gap_eV": 0.785, "gap_change_eV": -0.026, "conduction_edge": {"shift_eV": -0.059, "weight_kept_percent": 95, "on_the_dopant_percent": 1.3, "split_between": [{"shift_eV": -0.286, "weight_percent": 11}, {"shift_eV": -0.068, "weight_percent": 10}, {"shift_eV": -0.025, "weight_percent": 74}]}, "valence_edge": {"shift_eV": -0.032, "weight_kept_percent": 99, "on_the_dopant_percent": 0.6}, "next_valleys": [{"band": "conduction", "at": "Γ", "from_the_edge_when_undoped_eV": -0.077, "change_eV": -0.016}, {"band": "conduction", "at": "0.81 of the way from Γ to X", "from_the_edge_when_undoped_eV": 0.439, "change_eV": -0.005}], "free_electrons": {"with_the_dopant": {"fermi_level_above_the_conduction_edge_eV": 0.277, "fermi_level_above_the_valence_edge_eV": 1.036, "absorption_edge's_rise_eV": 0.34, "optical_mass_in_electron_masses": 0.145, "unscreened_plasma_energy_eV": 1.8}, "undoped_in_a_uniform_background": {"gap_change_eV": -0.006, "fermi_level_above_the_conduction_edge_eV": 0.276, "absorption_edge's_rise_eV": 0.359, "optical_mass_in_electron_masses": 0.148, "unscreened_plasma_energy_eV": 1.78}, "undoped_with_rigid_bands": {"fermi_level_above_the_conduction_edge_eV": 0.275, "absorption_edge's_rise_eV": 0.364, "optical_mass_in_electron_masses": 0.148, "unscreened_plasma_energy_eV": 1.78, "states_at_the_fermi_level_per_eV_cm3": 2e+21}}, "band_at_the_fermi_surface": {"slope_over_the_undoped_band's": 1.03, "at_each_pair_of_k_points": [1.03, 1.03], "with_only_the_seven_nearest_put_down_to_the_array": 1.03, "with_the_array's_own_slowing": 1.03, "weight_kept_percent": 95, "on_the_dopant_percent": 5.1, "mostly_in_its_shell": "s", "on_the_replaced_atom_when_undoped_percent": 0.8}, "scattering_potential_for_electrons_eV_ang3": 150.0, "notes": ["The dopant's effect on the Fermi level's depth is uncertain. Against the uniform background it's +0.00 eV by the sampled k-points, but -0.04 eV by the two cells' own k-meshes, of a depth of 0.28 eV.", "In this method the undoped conduction band has another state 0.08 eV further into the gap than the edge that is followed, and so a narrower gap than is given."]}, "LAK, a meta-GGA made for gaps and bonding": {"k_mesh": "5×5×5, through Γ", "spin": "It was run without spin.", "outcome": "Each dopant gives 1 free electron to the host's conduction band, or 3.4×10²⁰ cm⁻³.", "undoped_gap_eV": 0.754, "gap_change_eV": -0.025, "conduction_edge": {"shift_eV": -0.055, "weight_kept_percent": 96, "on_the_dopant_percent": 1.7, "split_between": [{"shift_eV": -0.25, "weight_percent": 14}, {"shift_eV": -0.021, "weight_percent": 81}]}, "valence_edge": {"shift_eV": -0.029, "weight_kept_percent": 99, "on_the_dopant_percent": 0.6}, "next_valleys": [{"band": "conduction", "at": "Γ", "from_the_edge_when_undoped_eV": 0.032, "change_eV": -0.027}, {"band": "conduction", "at": "0.81 of the way from Γ to X", "from_the_edge_when_undoped_eV": 0.3, "change_eV": 0.006}], "free_electrons": {"with_the_dopant": {"fermi_level_above_the_conduction_edge_eV": 0.274, "fermi_level_above_the_valence_edge_eV": 1.003, "absorption_edge's_rise_eV": 0.224, "optical_mass_in_electron_masses": 0.155, "unscreened_plasma_energy_eV": 1.74}, "undoped_in_a_uniform_background": {"gap_change_eV": -0.004, "fermi_level_above_the_conduction_edge_eV": 0.271, "absorption_edge's_rise_eV": 0.242, "optical_mass_in_electron_masses": 0.157, "unscreened_plasma_energy_eV": 1.73}, "undoped_with_rigid_bands": {"fermi_level_above_the_conduction_edge_eV": 0.271, "absorption_edge's_rise_eV": 0.246, "optical_mass_in_electron_masses": 0.157, "unscreened_plasma_energy_eV": 1.73, "states_at_the_fermi_level_per_eV_cm3": 2.1e+21}}, "band_at_the_fermi_surface": {"slope_over_the_undoped_band's": 1.01, "at_each_pair_of_k_points": [1.01, 1.01], "with_only_the_seven_nearest_put_down_to_the_array": 1.01, "with_the_array's_own_slowing": 1.01, "weight_kept_percent": 96, "on_the_dopant_percent": 5.6, "mostly_in_its_shell": "s", "on_the_replaced_atom_when_undoped_percent": 0.8}, "scattering_potential_for_electrons_eV_ang3": 150.0, "notes": ["The dopant's effect on the Fermi level's depth is uncertain. Against the uniform background it's +0.00 eV by the sampled k-points, but -0.04 eV by the two cells' own k-meshes, of a depth of 0.27 eV."]}, "agreement": "The methods agree on the number of free carriers. At the undoped lattice the gap narrows in HSE06, r²SCAN, TASK and LAK. Against the rigid bands', the optical mass changes by no more than 8% in HSE06, r²SCAN, TASK and LAK."}, "run_times": ["PBEsol relaxation of a doped cell in VASP, 6 runs (64 atoms): 172 to 368 s each on 8 vCPUs (AMD EPYC, Intel Xeon).", "r²SCAN relaxation of a doped cell in VASP (64 atoms): 335 s on 16 vCPUs (AMD EPYC).", "r²SCAN relaxation of a doped cell in VASP, 2 runs (64 to 128 atoms): 872 to 6,172 s each on 32 vCPUs (AMD EPYC, Intel Xeon).", "r²SCAN bands of the doped cell in VASP (128 atoms): 1,501 s on 32 vCPUs (AMD EPYC).", "r²SCAN stress of the doped cell in VASP (128 atoms): 2,157 s on 32 vCPUs (AMD EPYC).", "r²SCAN stress of the undoped cell in VASP (128 atoms): 1,614 s on 32 vCPUs (Intel Xeon).", "r²SCAN bands of the undoped cell in VASP (128 atoms): 1,692 s on 32 vCPUs (AMD EPYC).", "r²SCAN bands of the undoped cell with carriers in a uniform background in VASP (128 atoms): 1,301 s on 32 vCPUs (AMD EPYC).", "TASK bands of the doped cell in VASP (128 atoms): 1,347 s on 32 vCPUs (AMD EPYC).", "TASK bands of the undoped cell in VASP (128 atoms): 1,490 s on 32 vCPUs (AMD EPYC).", "TASK bands of the undoped cell with carriers in a uniform background in VASP (128 atoms): 929 s on 32 vCPUs (AMD EPYC).", "LAK bands of the doped cell in VASP (128 atoms): 1,443 s on 32 vCPUs (Intel Xeon).", "LAK bands of the undoped cell in VASP (128 atoms): 1,293 s on 32 vCPUs (AMD EPYC).", "LAK bands of the undoped cell with carriers in a uniform background in VASP (128 atoms): 904 s on 32 vCPUs (AMD EPYC).", "HSE06 bands of the doped cell in VASP (128 atoms): 12,519 s on 32 vCPUs (AMD EPYC).", "HSE06 bands of the undoped cell in VASP (128 atoms): 10,877 s on 32 vCPUs (AMD EPYC).", "HSE06 bands of the undoped cell with carriers in a uniform background in VASP (128 atoms): 9,371 s on 32 vCPUs (Intel Xeon)."]}